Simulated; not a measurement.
{"formula": "Ca3SbAs", "space_group": "Pmmn", "property": "phonon spectrum", "method": {"name": "harmonic phonons by finite displacements in r²SCAN+rVV10", "program": "Our DFT code for the forces and phonopy 4.13 for the interpolation, with our own scripts for the force constants and sums", "known_error": "In our tests of r²SCAN, 11 of 136 crystals with a measured structure had an imaginary mode, and in 7 crystals whose lowest mode was at 20i to 73i cm⁻¹, VASP's lay within 9 cm⁻¹ of it."}, "notes": ["The force constants are from frozen waves at 10 distinct wavevectors, on a superlattice that is at least 16 Å across.", "The LO–TO splitting is from Born charges and ε∞ found by perturbation theory in our DFT code with r²SCAN.", "The optical frequencies at Γ are without the shift of the longitudinal modes.", "The zone's boundary is listed only where a wave doubles the cell.", "The dispersion's lines are in the reciprocal axes of the conventional cell, and run from Γ up to the wave that doubles the primitive cell. A point with * is interpolated, which is least sure for the lowest branches, and can make a real mode imaginary. At ζ = 0 the longitudinal modes have their shift for that direction.", "A negative frequency is an imaginary one.", "Wavevectors q are in the reciprocal axes of the conventional cell.", "The values leave out spin–orbit coupling.", "The remaining notes are on the crystal's structure and ground state.", "Without spin–orbit coupling, a narrow gap in r²SCAN+rVV10 of a compound of Sb, Te, Hg or Tl can be too wide as well as too narrow."], "caution": "Some of these results are doubtful; see the notes after them.", "structure": {"origin_choice": 2, "cell": {"a": 4.525, "b": 7.194, "c": 9.097}, "sites": [["Ca", "2a", 0.25, 0.25, 0.0707], ["Ca", "4e", 0.25, 0.0124, 0.6632], ["Sb", "2b", 0.25, 0.75, 0.1505], ["As", "2a", 0.25, 0.25, 0.3941]], "relaxed_in": "r²SCAN+rVV10", "starting_structure": "a calculated one from the Alexandria database"}, "values": {"has_imaginary_modes": true, "most_imaginary_frequency_cm-1": -16, "most_imaginary_at": "Γ", "highest_frequency_cm-1": 262, "optical_frequencies_at_gamma_cm-1": [-16, 45, 78, 81, 90, 92, 102, 104, 113, 124, 125, 136, 142, 157, 160, 179, 182, 182, 184, 185, 196, 204, 206, 208, 224, 247, 261], "highest_longitudinal_frequency_at_gamma_cm-1": 262, "frequencies_at_zone_boundary_cm-1": {"q = (0, 0, 1/2)": [-5, 31, 51, 52, 52, 59, 75, 75, 95, 100, 104, 110, 125, 135, 136, 143, 157, 157, 176, 180, 186, 186, 196, 198, 206, 206, 222, 235, 249, 257], "q = (1/2, 0, 0)": [29, 29, 64, 64, 78, 78, 106, 106, 109, 109, 121, 121, 133, 133, 138, 138, 142, 142, 169, 169, 188, 188, 191, 191, 211, 211, 231, 231, 236, 236], "q = (1/2, 0, 1/2)": [33, 33, 64, 64, 78, 78, 99, 99, 108, 108, 130, 130, 132, 132, 133, 133, 143, 143, 163, 163, 188, 188, 192, 192, 214, 214, 223, 223, 249, 249], "q = (0, 1/2, 1/2)": [37, 37, 71, 71, 74, 74, 81, 81, 82, 82, 117, 117, 129, 129, 157, 157, 165, 165, 174, 174, 178, 178, 202, 202, 207, 207, 216, 216, 249, 249], "q = (0, 1/2, 0)": [53, 53, 61, 61, 62, 62, 74, 74, 92, 92, 108, 108, 134, 134, 158, 158, 160, 160, 177, 177, 179, 179, 200, 200, 207, 207, 235, 235, 240, 240], "q = (1/2, 1/2, 0)": [57, 57, 66, 66, 68, 68, 104, 104, 113, 113, 114, 114, 134, 134, 151, 151, 162, 162, 178, 178, 183, 183, 192, 192, 206, 206, 221, 221, 229, 229], "q = (1/2, 1/2, 1/2)": [61, 61, 66, 66, 69, 69, 95, 95, 114, 114, 124, 124, 131, 131, 145, 145, 153, 153, 183, 183, 186, 186, 191, 191, 204, 204, 227, 227, 228, 228]}, "dispersion_cm-1": {"(ζ, 0, 0)": {"ζ = 0": [-16, 0, 0, 0, 45, 78, 81, 90, 93, 102, 104, 113, 124, 125, 136, 142, 157, 160, 179, 182, 184, 185, 196, 199, 204, 208, 224, 242, 247, 261], "ζ = 1/4*": [35, 38, 49, 56, 64, 83, 85, 92, 98, 110, 111, 119, 124, 130, 135, 141, 153, 155, 172, 176, 184, 185, 193, 196, 207, 216, 226, 227, 245, 245], "ζ = 1/2": [29, 29, 64, 64, 78, 78, 106, 106, 109, 109, 121, 121, 133, 133, 138, 138, 142, 142, 169, 169, 188, 188, 191, 191, 211, 211, 231, 231, 236, 236]}, "(0, ζ, 0)": {"ζ = 0": [0, 0, 0, 45, 64, 78, 81, 90, 92, 102, 104, 113, 124, 133, 136, 142, 157, 160, 179, 182, 182, 184, 196, 204, 206, 208, 223, 224, 247, 261], "ζ = 1/4*": [30, 33, 47, 51, 65, 75, 78, 86, 92, 93, 100, 112, 129, 134, 146, 151, 158, 160, 172, 178, 180, 193, 196, 201, 206, 208, 227, 228, 243, 254], "ζ = 1/2": [53, 53, 61, 61, 62, 62, 74, 74, 92, 92, 108, 108, 134, 134, 158, 158, 160, 160, 177, 177, 179, 179, 200, 200, 207, 207, 235, 235, 240, 240]}, "(0, 0, ζ)": {"ζ = 0": [-16, 0, 0, 0, 45, 78, 81, 90, 92, 102, 104, 122, 124, 125, 136, 142, 157, 160, 179, 182, 182, 185, 196, 204, 206, 208, 211, 244, 247, 262], "ζ = 1/4*": [-13, 23, 29, 40, 42, 70, 77, 84, 95, 103, 108, 111, 125, 130, 136, 143, 157, 158, 177, 181, 185, 186, 197, 200, 206, 207, 216, 241, 248, 259], "ζ = 1/2": [-5, 31, 51, 52, 52, 59, 75, 75, 95, 100, 104, 110, 125, 135, 136, 143, 157, 157, 176, 180, 186, 186, 196, 198, 206, 206, 222, 235, 249, 257]}}, "density_of_states": {"bin_width_cm-1": 20, "percent_of_modes": [0, 3, 7, 11, 7, 10, 10, 9, 9, 13, 8, 9, 3, 0], "percent_imaginary": "<0.1"}, "mean_frequency_cm-1": null, "zero_point_energy_meV_per_atom": null, "vibrational_entropy_J_per_K_mol_atoms": null, "isochoric_heat_capacity_J_per_K_mol_atoms": null}, "ground_state": {"method": "r²SCAN+rVV10", "program": "our DFT code", "energy_above_hull_meV_per_atom": 6, "magnetic_order": "none"}, "notes_on_the_results": {"notes": ["There are imaginary modes at 2 of the 10 wavevectors that were calculated. The lowest calculated mode is 16i cm⁻¹ at Γ. It has 79% of its kinetic energy on Ca and 21% on Sb, and moves the atoms mostly along b. Ca moves furthest. So the crystal would probably distort at 0 K, unless zero-point motion prevents it. Heat can make such a structure stable, which harmonic phonons can't show.", "The sums over the modes don't count as values, since they need every mode to be real. With every imaginary mode taken as a real one of the same size, the sums over the zone give a mean frequency of 143 cm⁻¹, a zero-point energy of 26.5 meV per atom, and at 298 K an entropy of 37.7 and a heat capacity of 23.8 J/(K·mol of atoms)."]}, "run_times": {"this_property": ["Our DFT code, r²SCAN+rVV10 single point (10 atoms, 128 k-points): 23 s on 4 vCPUs (Intel Xeon).", "Our DFT code, r²SCAN+rVV10 single point, 59 runs: from 9 s (10 atoms, 128 k-points) to 1.9 min (40 atoms, 32 k-points) on 16 vCPUs, summing to 43 min.", "Our DFT code, r²SCAN DFPT permittivity and Born charges with their ground state (10 atoms, 90 k-points, further k-points of its own for the field's response): 42 s on 16 vCPUs (AMD EPYC).", "phonopy, phonon spectrum and thermal properties from given force constants (10 atoms): 3 s on 4 vCPUs (AMD EPYC).", "phonopy, phonon density of states from given force constants (10 atoms): 2 s on 4 vCPUs (AMD EPYC).", "phonopy, phonon dispersion from given force constants (10 atoms): 2 s on 4 vCPUs (AMD EPYC).", "Together these used 12 vCPU-hours."]}}